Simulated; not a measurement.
{"formula": "Y2BiIrO8", "space_group": "Cmmm", "property": "lattice thermal conductivity", "of": {"temperature_K": 300}, "method": {"name": "the phonons' Boltzmann equation with three-phonon, four-phonon and isotope scattering but none by spins, and wave-like tunnelling between branches, on forces from r²SCAN", "program": "The DFT code, phono3py 4.13 and FourPhonon 1.3, with our own scripts for the force constants", "known_error": "In our test of r²SCAN near 300 K on 44 crystals that are bonded in three dimensions, it lay typically 13% above single crystals' measured values and 50% above polycrystals', and one in ten was off by a factor of 2. None of those was a metal or a magnet, or held hydrogen."}, "notes": ["The conductivity is a mean over directions, for the perfect lattice as it is at 0 K, whether or not that survives to this temperature.", "The force constants were fitted to the forces in 58 randomly displaced supercells, with Born charges found by perturbation theory with PBEsol+U, on the crystal as relaxed in that, with a U of 2.5 eV on Ir.", "The forces are those of the antiferromagnetic state that was calculated, at 0 K. Heat that the spins carry is left out, and so is their scattering of phonons. That scattering would lower the lattice's part, above all where the spins are disordered. In our test at 300 K, MnF₂, MnO and MnTe, and NiO and Fe₂O₃ with a U, came out at 0.7 to 1.4 times their measured conductivities, but Cr₂O₃ at 3.4 times.", "The strongest bonds set the cubic forces' share, which says little of a loosely held atom.", "The carriers' medians are weighted by the heat that each mode carries, and that of the free path needn't be the product of the other two. These medians follow whichever modes still carry the heat, so more scattering can raise them.", "Branches are counted from the lowest at each wavevector.", "The phonons' mesh has 686 wavevectors, and a listed mode's share of the heat is that of all its equivalent wavevectors together. The modes nearest Γ also stand for the longer waves that the mesh misses, so their shares, and those of the lowest frequencies, depend on the mesh.", "Tunnelling between branches is in the conductivity, and is left out of the shares of the heat and of the medians.", "The crystal is taken as perfectly ordered, and any mixing of its elements on one kind of site, as in a solid solution, would usually lower the conductivity, and greatly if their masses differ widely.", "The heat capacity and the diffusivity too are the vibrations' alone.", "Wavevectors q are in the reciprocal axes of the conventional cell.", "The vibrations are calculated without spin–orbit coupling, which can shift them with such heavy atoms.", "The remaining notes are on the crystal's structure and ground state.", "The magnetic orders were compared without spin–orbit coupling, which is strong on Ir, and can change which is lowest.", "r²SCAN can choose the wrong magnetic order, or give one to a crystal that really has none."], "caution": "The crystal's structure or ground state is in some doubt; see the notes after the results.", "structure": {"cell": {"a": 6.93, "b": 7.125, "c": 6.652}, "sites": [["Y", "4k", 0, 0, 0.2552], ["Bi", "2b", 0.5, 0, 0], ["Ir", "2c", 0.5, 0, 0.5], ["O", "4g", 0.1991, 0, 0], ["O", "4h", 0.2258, 0, 0.5], ["O", "8n", 0, 0.3209, 0.2705]], "relaxed_in": "r²SCAN", "starting_structure": "a calculated one from the Alexandria database"}, "values": {"conductivity_W_per_m_K": 14, "conductivity_by_axis_W_per_m_K": {"a": 13, "b": 9.4, "c": 19}, "isotopically_pure_conductivity_W_per_m_K": 14, "conductivity_in_100_nm_grains_W_per_m_K": 8.3, "conductivity_by_axis_within_one_100_nm_grain_W_per_m_K": {"a": 7.3, "b": 6.0, "c": 12}, "frequency_below_which_heat_is_carried_in_100_nm_grains_cm-1": {"50%": 86, "90%": 207}, "percent_of_heat_by_the_lowest_three_branches_in_100_nm_grains": 56, "lattice_thermal_diffusivity_mm2_per_s": 5.8, "isochoric_heat_capacity_MJ_per_m3_K": 2.39, "heat_carriers": {"median_free_path_nm": 52, "median_speed_km_per_s": 3.2, "median_lifetime_ps": 15, "percent_of_heat_capacity_that_carries_half_the_heat": 1.5}, "frequency_below_which_heat_is_carried_cm-1": {"50%": 67, "90%": 160}, "percent_of_heat_by_frequency_cm-1": {"0 to 50": 30, "50 to 75": 29, "75 to 100": 14, "100 to 125": 9, "125 to 150": 7, "150 to 175": 3, "175 to 200": 2, "200 to 225": 2, "over 225": 5}, "percent_of_heat_by_branch": {"1": 26, "2": 26, "3": 18, "4": 6, "5": 7, "6": 3, "7 to 36": 15}, "modes_that_carry_the_most_heat": [{"branch": 3, "at": "q = (0, 0, 1/7)", "equivalent_wavevectors": 2, "frequency_cm-1": 49, "speed_km_per_s": 6.8, "lifetime_ps": 64, "percent_of_heat": 3.1}, {"branch": 3, "at": "q = (1/7, 1/7, 1/7)", "equivalent_wavevectors": 8, "frequency_cm-1": 70, "speed_km_per_s": 5.8, "lifetime_ps": 22, "percent_of_heat": 2.3}, {"branch": 2, "at": "q = (1/7, 0, 0)", "equivalent_wavevectors": 2, "frequency_cm-1": 26, "speed_km_per_s": 3.6, "lifetime_ps": 150, "percent_of_heat": 2.0}, {"branch": 1, "at": "q = (0, 1/7, 1/7)", "equivalent_wavevectors": 4, "frequency_cm-1": 28, "speed_km_per_s": 3.3, "lifetime_ps": 98, "percent_of_heat": 1.9}, {"branch": 1, "at": "q = (1/7, 1/7, 0)", "equivalent_wavevectors": 4, "frequency_cm-1": 30, "speed_km_per_s": 3.2, "lifetime_ps": 100, "percent_of_heat": 1.9}, {"branch": 3, "at": "q = (0, 1/7, 1/7)", "equivalent_wavevectors": 4, "frequency_cm-1": 56, "speed_km_per_s": 5.8, "lifetime_ps": 32, "percent_of_heat": 1.8}, {"branch": 3, "at": "q = (1/7, 1/7, 0)", "equivalent_wavevectors": 4, "frequency_cm-1": 50, "speed_km_per_s": 6.0, "lifetime_ps": 29, "percent_of_heat": 1.8}, {"branch": 2, "at": "q = (0, 0, 1/7)", "equivalent_wavevectors": 2, "frequency_cm-1": 26, "speed_km_per_s": 3.6, "lifetime_ps": 120, "percent_of_heat": 1.7}], "heat_capacity_weighted_anharmonic_linewidth_percent_of_frequency": 1.4, "cubic_forces_at_classical_thermal_displacements_percent_of_harmonic": 15, "four_phonon_percent_of_heat_carrying_phonons_scattering": 6, "tunnelling_percent_of_conductivity": 2}, "ground_state": {"method": "r²SCAN", "program": "dft", "energy_above_hull_meV_per_atom": 39, "magnetic_order": "antiferromagnetic"}, "notes_on_the_results": {"notes": ["The conductivity would be 7% higher without four-phonon scattering, and unchanged in the relaxation-time approximation.", "Our own correction for the longest sound waves, which phono3py's mesh samples poorly, gives 12% of the conductivity.", "The grains' walls are taken to scatter every phonon. The conductivity in grains includes 0.27 W/(m K) of tunnelling, which was calculated again with the walls' scattering added to the modes' widths. The values by axis within one grain include tunnelling.", "By the fitted force constants, the lowest optical mode at Γ is 83 cm⁻¹, moving the atoms mostly along a, with 80% of its kinetic energy on Y and 20% on O; and the lowest mode of the waves that double the cell, at q = (1, 0, 1/2), is 40 cm⁻¹, moving the atoms mostly along b, with 74% of its kinetic energy on Bi and 17% on Y. Under 40 cm⁻¹ the fit can be off by tens of cm⁻¹, and can hide a weak instability. A mode can be low because its atoms are heavy, so these shares needn't show which atom is held most loosely.", "A separate calculation of its harmonic spectrum, by frozen waves, found no imaginary mode at its own wavevectors.", "The remaining notes are on the crystal's structure and ground state.", "Without a U, the gap in r²SCAN of a compound with moments on an open d shell can be several times too narrow."]}, "run_times": {"this_property": ["Drawing of randomly displaced supercells: 2 s on 4 vCPUs (AMD EPYC).", "r²SCAN single point, 62 runs (spin-polarised): from 21 s (72 atoms, 6 k-points) to 2.2 min (120 atoms, 12 k-points) on 16 vCPUs, summing to 55 min.", "PBEsol+U single point, 4 runs (24 atoms, spin-polarised): from 10 s (16 k-points, light settings) to 18 s (32 k-points) on 4 vCPUs (AMD EPYC), summing to 52 s.", "PBEsol+U single point (24 atoms, 128 k-points, spin-polarised): 15 s on 16 vCPUs (AMD EPYC).", "PBEsol+U search for the lowest filling of the orbitals, 2 runs (24 atoms, 12 k-points, spin-polarised, light settings): 8 to 9 s each on 4 vCPUs (AMD EPYC).", "PBEsol+U relaxation (24 atoms, 72 k-points, spin-polarised, 6 steps): 16 s on 16 vCPUs (AMD EPYC).", "PBEsol+U single point with band energies, 2 runs (24 atoms, 128 k-points, spin-polarised): 21 s (bands at 37 k-points) and 24 s (bands at 80 k-points) on 16 vCPUs (AMD EPYC).", "PBEsol+U DFPT permittivity and Born charges with their ground state (24 atoms, 75 k-points, further k-points of its own for the field's response, spin-polarised): 98 s on 16 vCPUs (AMD EPYC).", "phono3py and FourPhonon, phonon Boltzmann transport with three-phonon scattering and randomly sampled four-phonon processes, after a fit of force constants to given forces (12 atoms, 686 three-phonon q-points): 4.5 min on 16 vCPUs (AMD EPYC).", "Together these used 17 vCPU-hours."]}}